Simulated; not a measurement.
{"formula": "HgGa4As4Se", "space_group": "R3m", "property": "vacancy", "of": {"defect": "Ga vacancy", "site": ["Ga", "3a", 0, 0, 0.5925], "ends_as": "Se on Ga's site beside a vacancy of Se", "charge": 0}, "method": {"name": "r²SCAN+rVV10 supercell, relaxed in a fixed cell", "program": "dft", "known_error": "In 25 pure metals the vacancy's energy was 0.3 eV from the measured one on average and up to 1.1 eV off, and five vacancies other than O's in compounds with a gap were 0.2 to 1.1 eV too low; no alloy or metallic compound was checked, and of magnetic compounds only two oxides, whose O vacancies were 0.3 and 0.9 eV too high."}, "notes": ["It is in a supercell of 70 atoms that repeats every 10.7 Å.", "In the compound the chemical potential of Ga is at most its element's, and wherever it is lower, the vacancy costs less by as much.", "Only the neutral defect was calculated, though in a crystal with a gap a charged one may cost less.", "An element's sites are numbered in the order in which the structure lists them.", "The values leave out spin–orbit coupling.", "The remaining notes are on the crystal's structure and ground state.", "Without spin–orbit coupling, a narrow gap in r²SCAN+rVV10 of a compound of Sb, Te, Hg or Tl can be too wide as well as too narrow.", "With spin–orbit coupling a gap in r²SCAN+rVV10 is usually too narrow, so it needn't be nearer the real one than the gap without."], "values": {"formation_energy_with_its_atom_put_in_its_element_eV": 2.92, "the_same_with_no_atom_moved_eV": 3.86, "element_as": "α-Ga (space group Cmce)", "change_of_net_moment_muB": 0.9}, "structure": {"cell": {"a": 4.026, "c": 50.365}, "sites": [["Hg", "3a", 0, 0, 0], ["Ga", "3a", 0, 0, 0.1949], ["Ga", "3a", 0, 0, 0.3992], ["Ga", "3a", 0, 0, 0.5925], ["Ga", "3a", 0, 0, 0.7971], ["As", "3a", 0, 0, 0.0503], ["As", "3a", 0, 0, 0.2436], ["As", "3a", 0, 0, 0.4479], ["As", "3a", 0, 0, 0.8457], ["Se", "3a", 0, 0, 0.6402]], "relaxed_in": "r²SCAN+rVV10", "starting_structure": "a calculated one, made by putting other elements into a structure from the Materials Project or the Crystallography Open Database and relaxing it with the learned potential PET-OMat"}, "ground_state": {"method": "r²SCAN+rVV10", "program": "dft", "energy_above_hull_meV_per_atom": 17, "magnetic_order": "none"}, "notes_on_the_results": {"notes": ["Of the sites that DFT relaxed, the cheapest is Ga3.", "Relaxing moves the nearest atoms: 1 Se by 2.28 Å inwards; 3 As by 0.13 Å outwards. One Se atom moves into the empty site and leaves its own, so the defect is an antisite beside a vacancy of Se. The distances that shorten by 0.4 Å or more, to under 3.6 Å, are 3 As–Se from 3.95 to 2.55 Å and 3 Hg–Hg from 4.03 to 2.87 Å.", "The crystal's gap in r²SCAN+rVV10 is 0.56 eV, and the vacancy leaves no level deep in it, and no free electrons or holes. Its filled levels lie up to about 0.1 eV above the valence band.", "A learned potential (PET-OMat) gave DFT its first guesses, and found no other low minimum by pushing the atoms around this vacancy. 12 further starting structures for DFT, on three of the sites, had a new bond between two of the vacancy's anions, or one anion moved into the empty site. One of the second kind gave the lowest form. Such a starting structure might lower another site too. Also relaxed: Ga2 from a starting structure with an anion in the empty site, 0.09 eV higher (its largest move is As's 2.39 Å, its shortest new contact is As–As at 2.47 Å and its highest filled level lies about 0.2 eV above the valence band); Ga3 from its first guess, 0.18 eV higher (its largest move is Se's 0.40 Å and its shortest new contact is As–Se at 3.45 Å); Ga2 from its first guess, 0.63 eV higher (its largest move is As's 0.29 Å); Ga1 from its first guess, 0.64 eV higher; Ga4, 0.70 eV higher; Ga2 from a starting structure with bonded anions, 1.10 eV higher; Ga1 from a starting structure with an anion in the empty site, 1.33 eV higher; Ga3 from a starting structure with an anion in the empty site, 1.37 eV higher; Ga2 from a starting structure with an anion in the empty site, 1.55 eV higher."]}, "run_times": {"this_property": ["The learned potential PET-OMat, relaxations of a supercell with a vacancy (69 atoms, 4 defect positions): 39 s on 16 vCPUs (Intel Xeon).", "r²SCAN+rVV10 relaxation in a fixed cell, 23 runs (12 k-points): from 79 s (69 atoms, 4 steps) to 4.6 min (69 atoms, 15 steps) on 16 vCPUs (AMD EPYC), summing to 67 min.", "r²SCAN+rVV10 single point, 43 runs (69 atoms): from 51 s (12 k-points) to 6.3 min (12 k-points, spin-polarised) on 16 vCPUs, summing to 2.3 h.", "r²SCAN+rVV10 single point, 2 runs (10 atoms): 27 s (84 k-points) and 61 s (224 k-points) on 4 vCPUs (AMD EPYC).", "Together these used 55 vCPU-hours.", "Its runs, timed or not, include those on the perfect crystal, but not any shared ones behind its element's energy."]}}